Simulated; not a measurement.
{"formula": "Ca2NbMoO6", "space_group": "C2/m", "property": "a calculation that gave no result", "of": {"calculation": "magnetocrystalline anisotropy", "settings": {"functional": "r2SCAN", "self-consistent": false}}, "method": {"name": "magnetocrystalline anisotropy, for the crystal as relaxed in r²SCAN+U (U = 2.7 eV on Mo)", "program": "dft"}, "notes": ["The remaining notes are on the crystal's structure and ground state.", "A non-collinear magnetic order, of which none was calculated, may be lower.", "The gap in r²SCAN+U may be too narrow, but a U on Mo or W can also open a gap in a crystal that is really a metal.", "r²SCAN+U can choose the wrong magnetic order, or give one to a crystal that really has none."], "structure": {"cell": {"a": 9.619, "b": 5.617, "c": 5.599, "beta": 125.11}, "sites": [["Ca", "4i", 0.2505, 0, 0.772], ["Nb", "2a", 0, 0, 0], ["Mo", "2d", 0, 0.5, 0.5], ["O", "4i", 0.2403, 0, 0.3474], ["O", "8j", 0.0598, 0.2451, 0.8186]], "relaxed_in": "r²SCAN+U (U = 2.7 eV on Mo)", "starting_structure": "a calculated one from the Alexandria database"}, "ground_state": {"method": "r²SCAN+U", "program": "dft", "energy_above_hull_meV_per_atom": 0, "magnetic_order": "antiferromagnetic"}, "notes_on_the_results": {"notes": ["The anisotropy is not settled, since second variation couldn't be solved, and self-consistent runs alone aren't made for an order of so low a symmetry. The finest k-mesh has 64 points, with a smearing of 0.05 eV."]}, "run_times": {"this_calculation": ["r²SCAN single point with force-theorem magnetic anisotropy, stopped by an error (20 atoms, 32 k-points, spin-polarised): 31 s on 16 vCPUs (AMD EPYC).", "r²SCAN single point, 2 runs (20 atoms, spin-polarised): 16 s (32 k-points) and 26 s (64 k-points) on 16 vCPUs (AMD EPYC).", "pymatgen, Ewald sums of magnetic dipoles: 1 s on 4 vCPUs (AMD EPYC).", "Together these used 20 vCPU-minutes."]}}